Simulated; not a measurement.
{"formula": "Sc8As3PS4", "space_group": "R-3m", "property": "electric field gradients and quadrupole couplings", "method": {"name": "r²SCAN", "program": "dft", "known_error": "In our tests on 74 crystals, 83 quadrupole couplings of various elements lay typically 10% from the measured ones, and within 25% four times in five, though small ones can be far off."}, "notes": ["The gradients are for atoms at rest. Vzz is the tensor's principal value of largest size. A coupling is the size of eQVzz/h, for the isotope's tabulated quadrupole moment Q (Stone, IAEA, INDC(NDS)-0833, 2021). A site's number counts its element's sites in the structure's order."], "caution": "Some of these results are doubtful; see the notes after them.", "structure": {"cell": {"a": 7.541, "c": 18.449}, "sites": [["Sc", "6c", 0, 0, 0.2506], ["Sc", "18h", 0.1635, 0.8365, 0.5824], ["As", "9d", 0.5, 0, 0.5], ["P", "3b", 0, 0, 0.5], ["S", "3a", 0, 0, 0], ["S", "9e", 0.5, 0, 0]], "relaxed_in": "r²SCAN", "starting_structure": "a calculated one from the Alexandria database"}, "values": {"sites": {"Sc1": {"Vzz_1e21_V_per_m2": 0.13, "asymmetry": 0.0, "isotope": "45Sc", "quadrupole_coupling_size_MHz": 0.711, "highest_NQR_line_MHz": 0.152}, "Sc2": {"Vzz_1e21_V_per_m2": 0.19, "asymmetry": 0.53, "isotope": "45Sc", "quadrupole_coupling_size_MHz": 1.01, "highest_NQR_line_MHz": 0.21}, "As": {"Vzz_1e21_V_per_m2": 0.45, "asymmetry": 0.43, "Vzz_axis": "at 43° to its shortest bond (to Sc)", "isotope": "75As", "quadrupole_coupling_size_MHz": 3.4, "highest_NQR_line_MHz": 1.75}, "P": {"Vzz_1e21_V_per_m2": 0.36, "asymmetry": 0.0}, "S1": {"Vzz_1e21_V_per_m2": -0.98, "asymmetry": 0.0, "isotope": "33S", "quadrupole_coupling_size_MHz": 1.65, "highest_NQR_line_MHz": 0.825}, "S2": {"Vzz_1e21_V_per_m2": -0.76, "asymmetry": 0.58, "isotope": "33S", "quadrupole_coupling_size_MHz": 1.28, "highest_NQR_line_MHz": 0.675}}}, "ground_state": {"method": "r²SCAN", "program": "dft", "energy_above_hull_meV_per_atom": 9, "magnetic_order": "none"}, "notes_on_the_results": {"notes": ["At As, a coarser mesh of k-points changes the gradient by 6%.", "By Löwdin's projections, As's p orbital along the axis of Vzz holds 1.40 electrons, and the two across it 1.38 each on average. These counts move charge from anions to cations, so they compare only between sites with like neighbours, and to about 0.03 electron. In our tests an imbalance of under 0.2 electron followed the gradient poorly.", "At Sc1, Sc2, P, S1 and S2, a coarser mesh of k-points may change the gradient by up to a quarter, or by 0.04 × 10²¹ V/m² where it is small."]}, "run_times": {"this_property": ["r²SCAN single point with electric field gradients, 2 runs (16 atoms): 12 s (7×7×7 k-mesh) and 18 s (9×9×9 k-mesh) on 16 vCPUs (AMD EPYC).", "r²SCAN single point (16 atoms, 9×9×9 k-mesh): 22 s on 16 vCPUs (AMD EPYC).", "Together these used 14 vCPU-minutes."]}}